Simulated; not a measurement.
{"formula": "FeNb4Se8", "space_group": "P6_3/mmc", "property": "electric field gradients and quadrupole couplings", "method": {"name": "r²SCAN", "program": "dft", "known_error": "In our tests on 74 crystals, none a known magnet or with a U, 83 quadrupole couplings lay typically 10% from the measured ones, but small ones can be far off, and in four salts with nearly degenerate d orbitals Fe's Mössbauer splittings were mostly 1.6 to 3 times too large."}, "notes": ["The gradients are for atoms at rest. Vzz is the tensor's principal value of largest size. A coupling is the size of eQVzz/h, for the isotope's tabulated quadrupole moment Q (Stone, IAEA, INDC(NDS)-0833, 2021). A site's number counts its element's sites in the structure's order.", "The remaining notes are on the crystal's structure and ground state.", "Without a U, r²SCAN can turn an insulating sulfide or selenide with moments into a metal, as r²SCAN did GaV₄S₈ in our tests, though most such metals had no gap in HSE06 either.", "r²SCAN can give a metal moments that are too large, or that the real one lacks, and can choose the wrong order."], "caution": "Some of these results are doubtful; see the notes after them.", "structure": {"cell": {"a": 6.978, "c": 12.857}, "sites": [["Fe", "2a", 0, 0, 0], ["Nb", "2b", 0, 0, 0.25], ["Nb", "6h", 0.4914, 0.9828, 0.25], ["Se", "4f", "1/3", "2/3", 0.1161], ["Se", "12k", 0.168, 0.336, 0.6223]], "relaxed_in": "r²SCAN", "starting_structure": "a calculated one from the Materials Project"}, "values": {"sites": {"Fe": {"Vzz_1e21_V_per_m2": null}, "Nb1": {"Vzz_1e21_V_per_m2": -3.17, "asymmetry": 0.02, "Vzz_axis": "along c", "isotope": "93Nb", "quadrupole_coupling_size_MHz": 24.5, "highest_NQR_line_MHz": 4.08}, "Nb2": {"Vzz_1e21_V_per_m2": -4.88, "asymmetry": 0.67, "Vzz_axis": "along c", "isotope": "93Nb", "quadrupole_coupling_size_MHz": 37.8, "highest_NQR_line_MHz": 6.06}, "Se1": {"Vzz_1e21_V_per_m2": -3.67, "asymmetry": 0.02}, "Se2": {"Vzz_1e21_V_per_m2": null}}}, "ground_state": {"method": "r²SCAN", "program": "dft", "energy_above_hull_meV_per_atom": 0, "magnetic_order": "ferromagnetic"}, "notes_on_the_results": {"notes": ["In 10²¹ V/m², Vzz comes out as +13.0 (asymmetry 0.15) at Fe and +5.98 (asymmetry 0.79) at Se2. That isn't given as a value, since it changes much with the k-points.", "At Nb1, a coarser mesh of k-points changes the gradient by 12%.", "At Nb2, a coarser mesh of k-points changes the gradient by 18%.", "By Löwdin's projections, Nb1's d orbitals hold 4.19 electrons, and dxy + dx²−y² − (dxz + dyz)/2 − dz² is +0.02, with z along the axis of Vzz; Nb2's d orbitals hold 4.18 electrons, and dxy + dx²−y² − (dxz + dyz)/2 − dz² is 0.00, with z along the axis of Vzz. These counts move charge from anions to cations, so they compare only between sites with like neighbours, and to about 0.03 electron. A positive imbalance makes Vzz more positive, but uneven p orbitals, which aren't counted, often outweigh it.", "At Se1, a coarser mesh of k-points may change the gradient by up to a quarter, or by 0.04 × 10²¹ V/m² where it is small.", "The gradients are those of the magnetic state, whose order, uneven filling of the orbitals or slight distortion can give a site a gradient or an asymmetry that the structure's symmetry forbids. Where it makes a site's atoms differ, the largest is given. Vzz runs from −4.88 to −4.69 at Nb2 and from −5.21 to +5.98 at Se2. An NQR line leaves out the hyperfine field of that order, which would split it.", "The remaining notes are on the crystal's structure and ground state.", "A distortion to a lower symmetry shifts atoms by up to 0.02 Å, which is averaged out in the structure that is given."]}, "run_times": {"this_property": ["r²SCAN single point with electric field gradients (26 atoms, 180 k-points, spin-polarised): 10 min on 32 vCPUs (Intel Xeon).", "r²SCAN single point with electric field gradients (26 atoms, 108 k-points, spin-polarised): 90 s on 16 vCPUs (AMD EPYC).", "r²SCAN single point (26 atoms, 180 k-points, spin-polarised): 13 min on 32 vCPUs (Intel Xeon).", "Together these used 13 vCPU-hours."]}}